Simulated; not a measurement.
{"series": "About 12 foreign atoms per nm² between two crystals of RuAl(110)", "what_changes": "their element", "about": "These values are gathered from the members' own records, and the series may have further members that aren't given here. A pair of members is compared in the methods that have both. The methods disagree on it if two put it in opposite orders, each by more than any stated margin, and it's otherwise too close to tell if one is within that margin. Signs are counted likewise. A percentage is null where the mean size is within the margin. Agreement between methods doesn't show that they're right.", "quantities": [{"quantity": "the specific resistance at 300 K, in fΩ m²", "methods_and_checks": ["Landauer transmission at zero bias between perfect leads, by plane-wave DFT, with every method on one structure. The value is 1/G − (1/G₁ + 1/G₂)/2, where G₁ and G₂ are the ballistic conductances of the two leads alone. A join with foreign atoms is in the lowest form that was found with the conductors' faces free to rearrange, and not as a process would leave it. Leads of one conductor are aligned or twinned, so their clean join has no ordinary grain boundary and little or no resistance, whereas two conductors' has its own. Its values can differ twofold between nearly tied forms, or between repeats. This method missed its lab check. On sharp joins of 27 pairs of elemental metals, the main method differed from the resistances measured in cold, mostly sputtered multilayers by a factor of 1.8 on average, with 16 too high, and several off by over threefold. A magnet counted by a quarter of the sum of its two spins' resistances. Without the 4 pairs that mix most in those samples the mean factor was 1.6. Where two pairs' measurements differ by over 75%, it ordered them rightly 83% of the time. Through a layer of h-BN it was many orders of magnitude under the one measurement, whose transferred sheet may not have been in clean contact. We found no usable measurement for a conducting liner, a residue or a compound's join."], "members": [{"member": "C", "note": "It has 12.7 per nm². From the bottom up, the repeat's layers of atoms around the C are 5 Al + 5 Ru / 5 Al + 5 Ru / 3 C / 3 Al + 3 Ru + 1 C / 4 C / 5 Al + 5 Ru / 5 Al + 5 Ru, with 2.1, 1.5, 0.7, 0.7, 1.5 and 2.1 Å between their mean heights. Those foreign atoms have 4 bonds to each other. The plane there that the fewest bonds between the leads' atoms cross has 57% as many as in the lower crystal, counting a bond as fading from 2.66 to 2.97 Å. Other forms, in r²SCAN: 2.28 (0.01 J/m² higher) and 2.72 (0.02 J/m² higher).", "r²SCAN": 2.74, "PBEsol": 2.61, "LAK": 2.85}, {"member": "Cl", "note": "It has 12.7 per nm². From the bottom up, the repeat's layers of atoms around the Cl are 5 Al + 5 Ru / 5 Al + 5 Ru / 4 Cl / 4 Cl / 5 Al + 5 Ru / 5 Al + 5 Ru, with 2.1, 1.9, 3.0, 1.9 and 2.1 Å between their mean heights. One plane there is crossed by no bond of under 2.97 Å between the leads' atoms. In r²SCAN, PBEsol and LAK: under 1% of the channels pass, so this is tunnelling, for which the method gives only trends and orders of magnitude. Other forms, in r²SCAN: 116 (0.01 J/m² higher) and 264 (0.02 J/m² higher).", "r²SCAN": 151.0, "PBEsol": 98.2, "LAK": 175.0}, {"member": "N", "note": "It has 12.7 per nm². From the bottom up, the repeat's layers of atoms around the N are 5 Al + 5 Ru / 5 Al + 5 Ru / 4 N / 4 Al + 4 Ru / 3 N / 4 Al + 4 Ru + 1 N / 5 Al + 5 Ru, with 2.1, 1.3, 1.1, 1.0, 1.1 and 2.2 Å between their mean heights. The plane there that the fewest bonds between the leads' atoms cross has 50% as many as in the lower crystal, counting a bond as fading from 2.66 to 2.97 Å. r²SCAN's resistance is with spin, and with moments of up to 0.3 μB at or near the join. Without spin the same structure has 3.09 fΩ m² (within 1%). PBEsol and LDA lost those moments, which may be an artefact of r²SCAN, so the value without spin is the one to compare across methods. In PBEsol and LDA: some or all of the moments that the run started with faded. The largest moment between the leads is 0.3 μB in r²SCAN, 0.0 μB in PBEsol and 0.0 μB in LDA. Other forms, in r²SCAN: 2.66 (0.06 J/m² higher) and 3.1 (0.11 J/m² higher, and with no moments).", "r²SCAN": 3.11, "PBEsol": 2.87, "LDA": 2.85}], "agreement": {"margin": 0.02, "all methods": {"on_each_member's_sign": {"agree": 3, "disagree": 0}, "on_each_pair's_order": {"agree": 3, "disagree": 0}}, "PBEsol against r²SCAN": {"on_each_member's_sign": {"agree": 3, "disagree": 0}, "on_each_pair's_order": {"agree": 3, "disagree": 0}, "mean_difference": -17.7, "mean_absolute_difference_as_percent_of_the_mean_size": 33.9, "mean_absolute_difference_in_changes_between_members_as_percent_of_their_mean_size": 35.5}, "LAK against r²SCAN": {"on_each_member's_sign": {"agree": 2, "disagree": 0}, "on_each_pair's_order": {"agree": 1, "disagree": 0}, "mean_difference": 12.1, "mean_absolute_difference_as_percent_of_the_mean_size": 15.7, "mean_absolute_difference_in_changes_between_members_as_percent_of_their_mean_size": 16.1}}}, {"quantity": "the least work of separation that was found, with the foreign atoms free to take either face, in J/m²", "methods_and_checks": ["Plane-wave DFT, at 0 K, with the other methods as single points. A join with foreign atoms is in the lowest form that was found with the conductors' faces free to rearrange, and not as a process would leave it. Leads of one conductor are aligned or twinned, so their clean join has no ordinary grain boundary and little or no resistance, whereas two conductors' has its own. Its values can differ twofold between nearly tied forms, or between repeats. The work of separation is the least that was found for a cut at the join, with the foreign atoms free to take any place on either face, so a fast crack may need more. The leads' atoms only relax after each such move, though that can rebuild a face. None comes from or goes to the bulk on parting, so the faces keep any vacancies of the join. Works of adhesion missed our lab check, on 12 similar pairs, nearly all with Cu. Clean cells at 0 K differed from the measurements, most of which were made hot, by 99% of their size on average (10 too high)."], "members": [{"member": "C", "note": "It has 12.7 per nm². From the bottom up, the repeat's layers of atoms around the C are 5 Al + 5 Ru / 5 Al + 5 Ru / 3 C / 3 Al + 3 Ru + 1 C / 4 C / 5 Al + 5 Ru / 5 Al + 5 Ru, with 2.1, 1.5, 0.7, 0.7, 1.5 and 2.1 Å between their mean heights. Those foreign atoms have 4 bonds to each other. The plane there that the fewest bonds between the leads' atoms cross has 57% as many as in the lower crystal, counting a bond as fading from 2.66 to 2.97 Å. On parting, 2 Al of the leads moved by over 1 Å (up to 2.2), and the work includes whatever that rebuilding gains.", "r²SCAN": 3.38, "PBEsol": 3.71, "RPBE": 2.67}, {"member": "Cl", "note": "It has 12.7 per nm². From the bottom up, the repeat's layers of atoms around the Cl are 5 Al + 5 Ru / 5 Al + 5 Ru / 4 Cl / 4 Cl / 5 Al + 5 Ru / 5 Al + 5 Ru, with 2.1, 1.9, 3.0, 1.9 and 2.1 Å between their mean heights. One plane there is crossed by no bond of under 2.97 Å between the leads' atoms. A small or negative work, as in r²SCAN, PBEsol and RPBE, is unsure, since these methods have no long-range dispersion and only r²SCAN relaxed the gap. A negative one can mean that the rearranged halves lie lower, or that the faces repel at that gap in that method.", "r²SCAN": 0.04, "PBEsol": 0.02, "RPBE": -0.03}, {"member": "N", "note": "It has 12.7 per nm². From the bottom up, the repeat's layers of atoms around the N are 5 Al + 5 Ru / 5 Al + 5 Ru / 4 N / 4 Al + 4 Ru / 3 N / 4 Al + 4 Ru + 1 N / 5 Al + 5 Ru, with 2.1, 1.3, 1.1, 1.0, 1.1 and 2.2 Å between their mean heights. The plane there that the fewest bonds between the leads' atoms cross has 50% as many as in the lower crystal, counting a bond as fading from 2.66 to 2.97 Å.", "r²SCAN": 3.06, "PBEsol": 3.23, "RPBE": 2.25}], "agreement": {"margin": 0.05, "all methods": {"on_each_member's_sign": {"agree": 2, "disagree": 0, "too_close_to_tell": 1}, "on_each_pair's_order": {"agree": 3, "disagree": 0}}, "PBEsol against r²SCAN": {"on_each_member's_sign": {"agree": 2, "disagree": 0, "too_close_to_tell": 1}, "on_each_pair's_order": {"agree": 3, "disagree": 0}, "mean_difference": 0.16, "mean_absolute_difference_as_percent_of_the_mean_size": 8.0, "mean_absolute_difference_in_changes_between_members_as_percent_of_their_mean_size": 10.5}, "RPBE against r²SCAN": {"on_each_member's_sign": {"agree": 2, "disagree": 0, "too_close_to_tell": 1}, "on_each_pair's_order": {"agree": 3, "disagree": 0}, "mean_difference": -0.53, "mean_absolute_difference_as_percent_of_the_mean_size": 24.5, "mean_absolute_difference_in_changes_between_members_as_percent_of_their_mean_size": 22.2}}}]}